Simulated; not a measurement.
{"formula": "PbRhTeO6", "space_group": "P-31c", "property": "band gap", "method": {"name": "HSE06, without phonons or spin–orbit coupling", "program": "dft", "known_error": "In our one test on a magnet of a 4d or 5d metal HSE06's gap was about 2 eV wider than the measured one, and in 44 magnetic insulators of 3d metals it missed by 0.7 eV on average."}, "notes": ["Whether the gap is direct is judged in the zone of the magnetic cell, which is twice as large as the crystal's primitive cell and folds its bands.", "Spin–orbit coupling, which is left out, may narrow or close this gap.", "In our tests on 186 insulators with lead, it took 0.3 eV off the gap in the median, and up to 1.4.", "An atomic sphere holds only a third to three quarters of a 4d or 5d ion's spin.", "The remaining notes are on the crystal's structure and ground state.", "The magnetic orders were compared without spin–orbit coupling, which is strong on Rh, and can change which is lowest.", "r²SCAN can choose the wrong magnetic order, or give one to a crystal that really has none."], "caution": "Some of these results are doubtful; see the notes after them.", "values": {"band_gap_eV": 1.33, "gap_type": "indirect, but nearly direct", "least_direct_gap_eV": 1.34, "band_gap_with_spin_orbit_eV": null, "sizes_of_the_largest_moments_within_atomic_spheres_μB": {"Rh": 0.52, "O": 0.12}}, "structure": {"cell": {"a": 5.226, "c": 10.734}, "sites": [["Pb", "2b", 0, 0, 0], ["Rh", "2c", "1/3", "2/3", 0.25], ["Te", "2d", "2/3", "1/3", 0.25], ["O", "12i", 0.0064, 0.3792, 0.6485]], "relaxed_in": "r²SCAN", "starting_structure": "a calculated one from the Alexandria database"}, "ground_state": {"method": "r²SCAN", "program": "dft", "energy_above_hull_meV_per_atom": 19, "band_gap_eV": 0.16, "band_gap_with_spin_orbit_eV": 0.15, "magnetic_order": "antiferromagnetic"}, "notes_on_the_results": {"notes": ["HSE06 can hold up moments and open a false gap in a compound of a 4d or 5d metal that is really a metal, as many ruthenates and molybdates are.", "HSE06 with spin–orbit coupling isn't set up here for magnets. The change that the coupling makes in r²SCAN would leave a gap of 1.31 eV, but what it does to this partly filled shell there needn't hold in HSE06.", "The remaining notes are on the crystal's structure and ground state.", "In its magnetic order, a distortion strains the crystal by up to 1.4% and shifts atoms by up to 0.05 Å, which is averaged out in the structure that is given.", "The ground state's band edges weren't searched for again with spin–orbit coupling, so its gap with that may be too wide."]}, "run_times": {"this_property": ["HSE06 single point with band energies, 2 runs (36 atoms, 16 k-points, bands at 7 k-points, spin-polarised): 2.1 to 2.4 min each on 32 vCPUs (Intel Xeon)."]}}